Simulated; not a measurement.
{"formula": "FePt", "space_group": "P4/mmm", "property": "relaxed structure and ground state", "method": {"name": "vdW-DF3-opt2", "program": "VASP 6.6.1", "in_general": "The crystal is relaxed with density functional theory in VASP, a plane-wave PAW code, using vdW-DF3-opt2, a nonlocal van der Waals functional, with spin. DFT starts from a learned potential's guess (PET-MAD or PET-OMat) where that lies near the starting structure, and from the starting structure too where the guess goes far. A few collinear magnetic orders are tried wherever a moment survives, and the relaxation keeps the starting symmetry unless such an order lowers it. All this is at 0 K, for perfectly ordered crystals, without zero-point energy, spin–orbit coupling or a Hubbard U. VASP gives the energies, forces and stresses, and our own optimiser moves the atoms and the cell, with the stress corrected for the finite cutoff.", "caveats": ["This functional's exchange is a GGA's, which makes a magnetic insulator's gap far too narrow, or closes it. In our test rev-vdW-DF2 gave NiCl₂ 1.0 eV, where HSE06 gave 4.2."]}, "notes": ["This functional's exchange is a GGA's, which makes a magnetic insulator's gap far too narrow, or closes it. In our test rev-vdW-DF2 gave NiCl₂ 1.0 eV, where HSE06 gave 4.2."], "caution": "Some of these results are doubtful; see the notes after them.", "structure": {"cell": {"a": 2.734, "c": 3.648}, "sites": [["Fe", "1a", 0, 0, 0], ["Pt", "1d", 0.5, 0.5, 0.5]], "relaxed_in": "vdW-DF3-opt2", "starting_structure": "a measured one from the Crystallography Open Database", "before_relaxation": {"space_group": "P4/mmm", "cell": {"a": 2.722, "c": 3.7}, "sites": [["Fe", "1a", 0, 0, 0], ["Pt", "1d", 0.5, 0.5, 0.5]]}}, "values": {"volume_Å3_per_atom": 13.63, "density_g_per_cm3": 15.28, "formation_energy_eV_per_atom": -0.21, "band_gap_eV": 0.0, "magnetic_order": "antiferromagnetic", "net_spin_moment_μB_per_formula_unit": 0.0, "largest_atomic_spin_moment_μB": 2.93}, "measured": ["Measured at an unlisted temperature: a = 2.722 Å and c = 3.700 Å (Yuasa et al., Journal of the Physical Society of Japan 63, 3129, 1994; COD 1540807). The relaxed volume is 0.5% smaller."], "notes_on_the_results": {"notes": ["Relaxed FePt: space group P4/mmm, 2 atoms in the primitive cell, 13.63 Å³ per atom, 15.28 g/cm³", "Neighbours: Fe has 8 Pt at 2.66 Å and 4 Fe at 2.73 Å [cuboctahedron]. Pt has 8 Fe at 2.66 Å and 4 Pt at 2.73 Å [cuboctahedron].", "Formation energy: −0.210 eV per atom, from ferromagnetic bcc Fe (space group Im-3m) and fcc Pt (space group Fm-3m).", "Magnetism: undecided, since the lowest states are too close to rank with confidence. One has a net moment of 3.2 μB per formula unit, and the results here are for another, which is antiferromagnetic, with no net moment. Spins are parallel out to 2.73 Å, and opposed in all of the Fe–Fe pairs at 3.65 Å and in none at 3.87 Å. The spins form alternating (001) layers, 3.6 Å apart. The moments within atomic spheres, whose radii are about 0.4 of each atom's shortest bond and so grow with it, are Fe ±2.93 μB.", "This is the lowest state found from ten collinear starts. On the structure relaxed from parallel spins, rougher runs with fewer k-points give the states these energies in meV per Fe, by the share of Fe–Fe pairs that are opposed: parallel, 0; this order (none at 2.71 Å, all at 3.73 Å and none at 3.83 Å), +3.0; half at 2.71 Å, none at 3.73 Å and all at 3.83 Å, +21; 1/4 at 2.71 Å, none at 3.73 Å and half at 3.83 Å, +32; all at 2.71 Å, all at 3.73 Å and none at 3.83 Å, +65. With each relaxed and with the full k-points, this state lies 4.8 meV per Fe below parallel spins. The list leaves out further states, from +103 up.", "Band gap (vdW-DF3-opt2): none, so it is a metal. The density of states at the Fermi level, averaged over about 0.1 eV, is 0.76 per eV per atom."]}, "run_times": {"this_calculation": ["VASP, vdW-DF3-opt2 single point, 15 runs (light settings): from 17 s (2 atoms, 150 k-points, spin-polarised) to 3.0 min (8 atoms, 360 k-points, spin-polarised) on 16 vCPUs, summing to 14 min.", "The learned potential PET-OMat, finite-difference Hessian to precondition DFT's relaxation, 5 runs: from 8 s to 11 s (both of those: 2 atoms) on 4 vCPUs (AMD EPYC), summing to 47 s.", "VASP, vdW-DF3-opt2 relaxation, 5 runs (spin-polarised): from 1.8 min (2 atoms, 1,694 k-points, 3 steps) to 5.2 min (4 atoms, 1,960 k-points, 3 steps) on 16 vCPUs, summing to 16 min.", "VASP, vdW-DF3-opt2 single point with band energies (4 atoms, 1,960 k-points, bands at 205 k-points, spin-polarised): 2.4 min on 16 vCPUs (AMD EPYC).", "Together these used 8.5 vCPU-hours."]}}